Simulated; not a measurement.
{"formula": "Sr2AgAu3As4", "space_group": "P-4m2", "property": "plasma frequency and Fermi velocity", "method": {"name": "r²SCAN", "program": "The DFT code and BoltzTraP2 26.3.1", "known_error": "In our tests on 28 metals, its plasma frequencies missed the measured ones by 13% in the median and were mostly too high, most of all in the magnets Fe and FeSn, at 1.7 and 2.6 times the measured."}, "notes": ["BoltzTraP2 interpolated the bands from 234 irreducible k-points. The sums over the Fermi surface are at 300 K, without spin–orbit coupling. The plasma frequency is Drude's, unscreened. All electrons are taken to have one mean free path λ, which isn't calculated. Correlations that make electrons heavier are left out."], "structure": {"cell": {"a": 4.524, "c": 10.847}, "sites": [["Sr", "2g", 0, 0.5, 0.2477], ["Ag", "1a", 0, 0, 0], ["Au", "1b", 0.5, 0.5, 0], ["Au", "2g", 0, 0.5, 0.6305], ["As", "1c", 0.5, 0.5, 0.5], ["As", "1d", 0, 0, 0.5], ["As", "2g", 0, 0.5, 0.8629]], "relaxed_in": "r²SCAN", "starting_structure": "a calculated one from the Alexandria database"}, "values": {"plasma_frequency_eV": 3.76, "rms_fermi_velocity_1e5_m_per_s": 5.8, "resistivity_times_mean_free_path_1e-16_ohm_m2": 21.9, "lowest_plasma_frequency_eV": 2.39, "highest_plasma_frequency_eV": 4.29, "resistivity_times_mean_free_path_along_best_axis_1e-16_ohm_m2": 17.5, "resistivity_times_mean_free_path_along_worst_axis_1e-16_ohm_m2": 44.7}, "ground_state": {"method": "r²SCAN", "program": "dft", "energy_above_hull_meV_per_atom": 92, "magnetic_order": "none"}, "notes_on_the_results": {"notes": ["The plasma frequency is 4.29 eV in the ab plane and 2.39 along c, with a root mean square of 3.76. On their own k-mesh, these sums have 0.36 states per eV and atom at the Fermi level.", "The resistivity times λ is 17.5 × 10⁻¹⁶ Ω m² in the ab plane and 44.7 along c, with a harmonic mean of 21.9."]}, "run_times": {"this_property": ["r²SCAN single point with band energies (10 atoms, 196 k-points, bands at 42 k-points): 55 s on 4 vCPUs (Intel Xeon).", "r²SCAN single point with band energies, 4 runs (10 atoms, 196 k-points): from 15 s (bands at 234 k-points) to 45 s (bands at 320 k-points) on 16 vCPUs, summing to 1.9 min.", "BoltzTraP2, band interpolation and Boltzmann transport, 3 runs (10 atoms, 6 bands): from 4 s (42 irreducible k-points) to 5 s (234 irreducible k-points) on 4 vCPUs (Intel Xeon), summing to 13 s.", "Together these used 35 vCPU-minutes."]}}